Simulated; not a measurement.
{"formula": "BaSrNi4Ge2", "space_group": "P-6m2", "property": "relaxed structure and formation energy", "method": {"name": "r²SCAN", "program": "dft", "known_error": "On alloys and other crystals with few anions or none in our tests, it missed measured formation enthalpies by 0.05 eV per atom and volumes by 1.5% on average. Its competing phases and elements may have used any of our builds. Put on one zero, their energies agreed within 0.13 meV per atom in nine of ten, but about one magnetic run in fifty ended in another state."}, "notes": ["A learned potential took the relaxation's first steps, and DFT finished it. No distortion of lower symmetry was looked for, except any that an order of spins or orbitals brings, so the crystal may be unstable against one.", "The hull is built from a list of measured and predicted phases of these elements, in the same method. Most of those were relaxed by a learned potential and then loosely by DFT, which in a few left the potential's cell as it was.", "In our tests the cohesive energies of 22 transition metals missed by 0.4 eV per atom on average, and a compound carries its elements' errors in proportion.", "The states at the Fermi level are averaged over about 0.1 eV.", "A label such as Ni1 counts that element's sites, in the structure's order.", "Our list of phases has no other structure of this formula, so none was compared."], "values": {"formation_energy_eV_per_atom": -0.391, "energy_above_hull_meV_per_atom": 21, "cohesive_energy_eV_per_atom": 4.17, "band_gap_eV": 0.0, "states_at_fermi_level_per_eV_per_atom": 0.63, "unenhanced_sommerfeld_coefficient_mJ_per_K2_per_mol_of_atoms": 1.49, "density_g_per_cm3": 6.35, "volume_Å3_per_atom": 19.77, "magnetic_order": "none", "dimensions_of_bonding": 3, "is_polar": false, "nearest_neighbours_Å": {"Ni–Ge": 2.4, "Sr–Ni": 2.95, "Ba–Ni": 3.11}, "neighbours": {"Ba": "8 Ni (2 at 3.11 and 6 at 3.41 Å) and 6 Ge at 3.67 Å", "Sr": "8 Ni (2 at 2.95 and 6 at 3.30 Å) and 6 Ge at 3.53 Å", "Ni1": "3 Ge at 2.40 Å, 3 Ni at 2.46 Å, 1 Ba at 3.11 Å and 3 Sr at 3.30 Å", "Ni2": "3 Ge at 2.40 Å, 3 Ni at 2.46 Å, 1 Sr at 2.95 Å and 3 Ba at 3.41 Å", "Ge": "6 Ni at 2.40 Å, 3 Sr at 3.53 Å and 3 Ba at 3.67 Å"}, "lowest_mixture_of_other_formulas": [{"formula": "SrNi2Ge", "space_group": "P6_3/mmc", "share_of_atoms": 0.5, "formation_energy_eV_per_atom": -0.414, "structure_is_from": "the Materials Project"}, {"formula": "BaNiGe", "space_group": "Pnma", "share_of_atoms": 0.375, "formation_energy_eV_per_atom": -0.548}, {"formula": "Ni", "share_of_atoms": 0.125}], "energy_above_that_mixture_meV_per_atom": 21}, "structure": {"cell": {"a": 4.112, "c": 10.798}, "sites": [["Ba", "1a", 0, 0, 0], ["Sr", "1d", "1/3", "2/3", 0.5], ["Ni", "2g", 0, 0, 0.2881], ["Ni", "2h", "1/3", "2/3", 0.2267], ["Ge", "2i", "2/3", "1/3", 0.2587]], "relaxed_in": "r²SCAN", "before_relaxation": {"source": "a calculated one from the Open Quantum Materials Database", "space_group": "P-6m2", "cell": {"a": 4.153, "c": 10.839}, "sites": [["Ba", "1a", 0, 0, 0], ["Sr", "1d", "1/3", "2/3", 0.5], ["Ni", "2g", 0, 0, 0.2901], ["Ni", "2h", "1/3", "2/3", 0.2251], ["Ge", "2i", "2/3", "1/3", 0.2585]]}}, "notes_on_the_results": {"notes": ["The formation energy is relative to bcc Ba, fcc Sr (ferromagnetic in r²SCAN, unlike the real metal; the moments lower that metal by about 8 meV per Sr atom), ferromagnetic fcc Ni and diamond Ge.", "No lower state came from starting with parallel or opposed spins. The first, coarse run had moments, which died in the relaxation."]}, "run_times": {"relaxation_and_ground_state": ["The learned potential PET-OMat, first guess at the structure, which DFT may not use (8 atoms): 7 s on 4 vCPUs (AMD EPYC).", "r²SCAN single point, 11 runs: from 13 s (8 atoms, 400 k-points, light settings) to 37 s (16 atoms, 162 k-points, spin-polarised, light settings) on 4 vCPUs (AMD EPYC), summing to 4.1 min.", "r²SCAN single point (16 atoms, 200 k-points, spin-polarised, light settings): 25 s on 16 vCPUs (AMD EPYC).", "r²SCAN relaxation, 3 runs (8 atoms): from 11 s (720 k-points, 4 steps) to 23 s (324 k-points, spin-polarised, 5 steps) on 16 vCPUs (AMD EPYC), summing to 52 s.", "r²SCAN single point with band energies (8 atoms, 400 k-points, bands at 128 k-points): 35 s on 4 vCPUs (AMD EPYC).", "Together these used 40 vCPU-minutes."]}}